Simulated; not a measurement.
{"formula": "CeRu4Sb12", "space_group": "Im-3", "property": "Mössbauer parameters", "of": {"nucleus": "121Sb"}, "method": {"name": "r²SCAN", "program": "dft", "known_error": "In our tests its isomer shifts missed 16 measured ones by 0.5 mm/s on average, and its quadrupole couplings missed 83 measured ones of various elements, three of them Sb's, by 10% in the median."}, "notes": ["The parameters are for atoms at rest. Velocities are for the γ ray of 37.13 keV. The coupling is eQVzz, for the ground level's tabulated quadrupole moment Q of −543 mb (Stone, IAEA, INDC(NDS)-0833, 2021).", "The hyperfine field rests on the calculated magnetic order, leaves out its orbital and dipolar parts, and isn't given as a value. At Sb in Pd₂MnSb it was 15% too large (Phys. Rev. C 13, OSTI 7362589).", "The isomer shift is against InSb, from the density at the nucleus by a straight line that is fitted to the measured shifts of 16 sites. In our tests that line put InSb itself at +0.47 mm/s, and not at zero. How well it ranks similar crystals hasn't been tested.", "Spin–orbit coupling is left out, which can move the gradients at and beside Ce and Sb. In our tests it moved some heavy elements' by next to nothing, and Bi's in Bi₂Se₃ by over half.", "The gradients are those of the magnetic state, whose order, uneven filling of the orbitals or slight distortion can give a site a gradient or an asymmetry that the structure's symmetry forbids.", "The remaining notes are on the crystal's structure and ground state.", "r²SCAN leaves the 4f electron of trivalent Ce at the Fermi level, which can make an insulator a metal. A partly filled 4f shell has several states in r²SCAN, and a calculation can end in one that is up to 0.1 eV per atom above the lowest.", "r²SCAN can give a metal moments that are too large, or that the real one lacks, and can choose the wrong order."], "values": {"sites": {"Sb": {"isomer_shift_mm_per_s": -0.26, "quadrupole_coupling_mm_per_s": 8.32, "Vzz_1e21_V_per_m2": -19.0, "asymmetry": 0.4, "Vzz_axis": "along ⟨100⟩", "contact_hyperfine_field_T": null}}}, "structure": {"cell": {"a": 9.327}, "sites": [["Ce", "2a", 0, 0, 0], ["Ru", "8c", 0.25, 0.25, 0.25], ["Sb", "24g", 0, 0.1579, 0.3409]], "relaxed_in": "r²SCAN", "starting_structure": "a calculated one from the Materials Project"}, "ground_state": {"method": "r²SCAN", "program": "dft", "energy_above_hull_meV_per_atom": 0, "magnetic_order": "antiferromagnetic"}, "notes_on_the_results": {"notes": ["At Sb the calculation gives a contact hyperfine field of size 0.7 T.", "By Löwdin's projections, Sb's valence shell holds 1.64 s and 3.25 p electrons, of which the p orbital along the axis of Vzz holds 1.18 electrons, and the two across it 1.04 each on average. These counts move charge from anions to cations, so they compare only between sites with like neighbours, and to about 0.03 electron. In our tests an imbalance of under 0.2 electron followed the gradient poorly. In a few test crystals an s electron was worth about −19 mm/s of shift, and a p electron +1."]}, "run_times": {"this_property": ["r²SCAN single point with electric field gradients, 2 runs (34 atoms, spin-polarised): 75 s (5×5×5 k-mesh) and 1.9 min (128 k-points) on 16 vCPUs (AMD EPYC).", "r²SCAN single point (34 atoms, 108 k-points, spin-polarised): 8.3 min on 16 vCPUs (AMD EPYC).", "Together these used 3.1 vCPU-hours."]}}